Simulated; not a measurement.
{"formula": "Cr9FeB6", "space_group": "I4/m", "property": "electric field gradients and quadrupole couplings", "method": {"name": "r²SCAN", "program": "dft", "known_error": "In our tests on 74 crystals, none a known magnet or with a U, 83 quadrupole couplings lay typically 10% from the measured ones, but small ones can be far off, and in four salts with nearly degenerate d orbitals Fe's Mössbauer splittings were mostly 1.6 to 3 times too large."}, "notes": ["The gradients are for atoms at rest. Vzz is the tensor's principal value of largest size. A coupling is the size of eQVzz/h, for the isotope's tabulated quadrupole moment Q (Stone, IAEA, INDC(NDS)-0833, 2021). A site's number counts its element's sites in the structure's order.", "The gradients are those of the magnetic state, whose order, uneven filling of the orbitals or slight distortion can give a site a gradient or an asymmetry that the structure's symmetry forbids. Where it makes a site's atoms differ, the largest is given. An NQR line leaves out the hyperfine field of that order, which would split it.", "The remaining notes are on the crystal's structure and ground state.", "r²SCAN puts the magnetic metals Cr, Fe and Co too low in energy beside many of their compounds, so one that has been made can seem unstable, most of all where that element is among its competing phases.", "r²SCAN can give a metal moments that are too large, or that the real one lacks, and can choose the wrong order."], "caution": "Some of these results are doubtful; see the notes after them.", "values": {"sites": {"Cr1": {"Vzz_1e21_V_per_m2": 5.02, "asymmetry": 0.0, "isotope": "53Cr", "quadrupole_coupling_size_MHz": 18.2, "highest_NQR_line_MHz": 9.1}, "Cr2": {"Vzz_1e21_V_per_m2": -2.02, "asymmetry": 0.28, "isotope": "53Cr", "quadrupole_coupling_size_MHz": 7.31, "highest_NQR_line_MHz": 3.71}, "Fe": {"Vzz_1e21_V_per_m2": 3.86, "asymmetry": 0.0}, "B1": {"Vzz_1e21_V_per_m2": 0.47, "asymmetry": 0.0, "Vzz_axis": "along c (towards a neighbouring Cr)", "isotope": "11B", "quadrupole_coupling_size_MHz": 0.456, "highest_NQR_line_MHz": 0.228}, "B2": {"Vzz_1e21_V_per_m2": 0.23, "asymmetry": 0.15, "Vzz_axis": "at right angles to c", "isotope": "11B", "quadrupole_coupling_size_MHz": 0.224, "highest_NQR_line_MHz": 0.112}}}, "structure": {"cell": {"a": 5.4, "c": 9.994}, "sites": [["Cr", "2a", 0, 0, 0], ["Cr", "16i", 0.1719, 0.3262, 0.1464], ["Fe", "2b", 0, 0, 0.5], ["B", "4e", 0, 0, 0.248], ["B", "8h", 0.1199, 0.6154, 0]], "relaxed_in": "r²SCAN", "starting_structure": "a calculated one from the Materials Project"}, "ground_state": {"method": "r²SCAN", "program": "dft", "energy_above_hull_meV_per_atom": 42, "magnetic_order": "antiferromagnetic"}, "notes_on_the_results": {"notes": ["By Löwdin's projections, B1's p orbital along the axis of Vzz holds 0.89 electrons, and the two across it 0.93 each on average; B2's p orbital along the axis of Vzz holds 0.86 electrons, and the two across it 0.94 each on average. These counts move charge from anions to cations, so they compare only between sites with like neighbours, and to about 0.03 electron. In our tests an imbalance of under 0.2 electron followed the gradient poorly.", "At Cr1, Cr2 and Fe, a coarser mesh of k-points may change the gradient by up to a quarter, or by 0.04 × 10²¹ V/m² where it is small."]}, "run_times": {"this_property": ["r²SCAN single point with electric field gradients, 2 runs (32 atoms, spin-polarised): 86 s (192 k-points) and 2.4 min (392 k-points) on 16 vCPUs (AMD EPYC).", "r²SCAN single point (32 atoms, 300 k-points, spin-polarised): 2.4 min on 16 vCPUs (AMD EPYC).", "Together these used 98 vCPU-minutes."]}}